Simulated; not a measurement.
{"formula": "NaSn2(PO4)3", "space_group": "R-3c", "property": "point defect", "of": {"defect": "Tb on Na's site"}, "method": {"name": "r²SCAN supercell at one k-point, searched from several starting structures in PBEsol, corrected for its size, and set against HSE06's band edges, with the 4f electrons of Tb held in the core, as many as Tb³⁺ has", "program": "VASP 6.6.1, with our DFT code for the band edges and the permittivity, and pydefect 0.10.1 for the correction", "known_error": "This sort of defect wasn't checked systematically, but donors' levels deeper than 0.1 eV were 0.4 eV from measured ones on average, and anion vacancies' 0.6 eV; any level at which the 4f shell of Tb gains or loses an electron is missing, and so is any charge that needs one; formation energies were 0.5 eV off for Schottky and Frenkel pairs, nearly all in halides, and a like calculation of neutral oxygen vacancies was 0.8 eV off."}, "notes": ["Charges from +2 to 0 were calculated, in a supercell of 108 atoms whose images lie 8.9 Å apart. There, at one mean-value k-point, away from Γ, VASP relaxed eleven defect structures with PBEsol, and then, with r²SCAN, the best at each charge that the defect held. A relaxation stops, often at its first step in the second functional, once it is predicted to gain under 4 meV more in the first or 8 meV in the second, and that gain is counted. One that runs out of steps may have up to 50 meV left. The size correction (after Kumagai and Oba) uses a static permittivity of 6.2 to 6.7 by axis.", "The competing phases have Tb only as trivalent, so a real phase with another valence could raise the defect's least cost.", "The remaining notes are on the crystal's structure and ground state.", "The gap in r²SCAN is typically 20 to 30% too narrow, by our tests."], "caution": "Some of these results are doubtful; see the notes after them.", "values": {"host_band_gap_eV": 5.36, "stable_charges": [2, 0], "further_charges_may_be_stable": true, "transition_levels": [{"charges": "+2/0", "above_valence_band_eV": 3.08, "below_conduction_band_eV": 2.28}], "formation_energy_with_fermi_level_at_valence_band_top_eV": {"+2": -3.89, "+1": -0.41, "0": 2.27}, "formation_energy_with_fermi_level_in_mid_gap_eV": 1.47, "growth_for_these_energies": {"favours_the_defect": "most", "chemical_potentials_from_elements_at_0_K_eV": {"Tb": -7.83, "Na": -3.15}, "in_equilibrium_with": ["solid SnPO₄ (structure by analogy)", "solid TbPO₄ from the Materials Project"]}, "capture_of_a_carrier": {"charge_before": 0, "captures": "hole", "zero_phonon_line_eV": 2.68, "relaxation_energy_eV": 1.39, "mean_phonon_energy_meV": 64, "huang_rhys_factor": null, "classical_barrier_to_nonradiative_capture_eV": 0.3, "emission_peak_if_radiative_eV": 1.29, "emission_width_at_300_K_eV": 0.76}}, "structure": {"cell": {"a": 8.673, "c": 22.231}, "sites": [["Na", "6b", 0, 0, 0], ["Sn", "12c", 0, 0, 0.1452], ["P", "18e", 0.2926, 0, 0.25], ["O", "36f", 0.0182, 0.2053, 0.1929], ["O", "36f", 0.0222, 0.1887, 0.9146]], "relaxed_in": "r²SCAN", "starting_structure": "a calculated one from the Materials Project"}, "ground_state": {"method": "r²SCAN", "program": "our DFT code", "energy_above_hull_meV_per_atom": 0, "magnetic_order": "none"}, "notes_on_the_results": {"notes": ["Aligned by the mean electrostatic potential, HSE06's valence-band top lies 0.88 eV below r²SCAN's, and its conduction-band bottom 0.28 eV above r²SCAN's, whose gap is 4.20 eV with the supercell's settings. These values leave out spin–orbit coupling, which hardly changes the ground state's gap. Unless it is said below, a deep level stays put while those edges move, so its depth changes by that edge's shift.", "The level (+2/0) takes more than one electron at once (negative U), and there the charge +1 lies 0.40 eV higher.", "At a charge of +2, it has 6 O at 2.34 to 2.38 Å, where Na had 6 O at 2.45 Å. At a charge of 0, it has 6 O at 2.16 to 2.51 Å, where Na had 6 O at 2.45 Å, and lies 0.5 Å off the site, and 2 O atoms have moved 1.7 to 1.8 Å off their sites.", "At a charge of 0 the defect can capture a hole from the valence-band top, which frees 2.68 eV. The atoms then move, by 5.3 amu^½ Å in mass-weighted distance, and give 1.39 eV to phonons, so the emission peaks at 1.29 eV. Of that relaxation, 0.30 eV is the correction for the cell's size, mostly for the ions' polarisation beyond it. The motion and its forces are only those within the cell. By the forces that set off that motion, the phonons' mean energy is 64 meV, and so the Huang–Rhys factor is 22. That makes the band 0.70 eV wide at half its height in the cold, and 0.76 eV at 300 K. The two states' parabolas cross 0.30 eV up, which is the classical barrier to capture without light. Any error in HSE06's gap passes into these energies. This capture is at the level (+1/0), 2.68 eV above the valence-band top and 2.68 eV below the conduction-band bottom. That isn't among the levels above, since the state at a charge of +1 misses being stable by 0.40 eV where it comes nearest. In that state, with one unpaired electron and 52% of the atoms' spin on one Sn, it has 6 O at 2.14 to 2.45 Å, where Na had 6 O at 2.45 Å, and lies 0.4 Å off the site, and 2 O atoms have moved 1.7 to 1.8 Å off their sites. Stiff modes rule the phonons' mean energy, and far softer ones the atoms' motion, so that Huang–Rhys factor can't be trusted. This isn't the light of a transition within Tb's own d or f shells, which wasn't calculated. The hole is taken from its band's edge, though by this method it first traps itself in this crystal, by 0.67 eV, which would lower the zero-phonon line by as much. In our tests in GaN, this method's emission peaks were 0.15 to 0.9 eV too low.", "At a charge of 0 at least one starting structure didn't settle, or rearranged the whole cell, and is left out. The 4f electrons of Tb are held in the core, so any band edge, level or trapping that they would bring is left out. No run was made at a negative charge, since the search stops where PBEsol shows no level of the defect's own for more electrons, so such a state isn't ruled out.", "O₂ is taken as no richer than at 1000 K and 1 bar, and all else is at 0 K. With the Fermi level less than 1.94 eV above the valence-band top its energy is below zero, so it would form until it had pushed the Fermi level back.", "Only the nearest neighbours are listed, so longer bonds may be left out. HSE06 often makes so wide a gap too narrow, by a few tenths of an eV or, in the widest, by over 2 eV, so levels may lie further from one edge or both than is given, and one just inside the true gap may be missed. The edges' error also passes into the formation energies of charged states, and of those with a shallow or localised carrier.", "Another form of this crystal is 1 meV per atom lower, so this one may be unstable to a distortion that this supercell can't hold."]}, "run_times": {"this_property": ["Our DFT code, r²SCAN single point (36 atoms, 25 k-points): 17 s on 4 vCPUs (Intel Xeon).", "Our DFT code, HSE06 single point (36 atoms, 16 k-points): 93 s on 16 vCPUs (Intel Xeon).", "Our DFT code, r²SCAN single point with band energies (36 atoms, 50 k-points, bands at 4 k-points): 30 s on 16 vCPUs (Intel Xeon).", "Our DFT code, r²SCAN DFPT Γ-point phonons, permittivity and Born charges with their ground state (36 atoms, 25 k-points, further k-points of its own for the field's response): 47 s on 16 vCPUs (AMD EPYC).", "pydefect, finite-size charge corrections, 11 runs: 2 to 4 s each on 4 vCPUs (AMD EPYC), summing to 34 s.", "Its runs, timed or not, include those on the perfect crystal, and any on an element, but not those behind its hull of competing phases."]}}